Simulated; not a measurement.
{"title": "Cl* + H* → HCl(g), at the two atoms of one dimer (Si–Cl and Si–H) on otherwise H-covered Si(001)-2×1, with one C atom in the nearest like top site that isn't bonded to the site", "sort": "recombinative desorption", "process": "epitaxy on Si from the vapour, or its doping, pretreatment or contamination", "equation": "Cl* + H* → HCl(g)", "surface": "H-covered Si(001)-2×1, with one C atom in the nearest like top site that isn't bonded to the site: rows of dimers, eight to a cell. Each dangling bond bears H, except at the reacting site. The site is the two atoms of one dimer (Si and Si), of which the first bears Cl and the second H. In the equation, * marks a group on the surface.", "series": [{"series": "recombinative desorption, as a guest atom changes (reaction: Cl* + H* → HCl(g); crystal: Si; face: (001)-2×1; cover of the other sites: H; at the two atoms of one dimer (Si–Cl and Si–H))", "what_changes": "a guest atom", "here": "with one C atom in the nearest like top site that isn't bonded to the site"}, {"series": "recombinative desorption, as the reaction changes (crystal: Si; face: (001)-2×1; cover of the other sites: H; site: the two atoms of one dimer; a guest atom: with one C atom in the nearest like top site that isn't bonded to the site)", "what_changes": "the reaction", "here": "Cl* + H* → HCl(g), at the two atoms of one dimer (Si–Cl and Si–H)"}, {"series": "recombinative desorption, as the cover of the other sites changes (reaction: Cl* + H* → HCl(g); crystal: Si; face: (001)-2×1; a guest atom: with one C atom in the nearest like top site that isn't bonded to the site; at the two atoms of one dimer (Si–Cl and Si–H))", "what_changes": "the cover of the other sites", "here": "H"}, {"series": "recombinative desorption, as the site changes (reaction: Cl* + H* → HCl(g); crystal: Si; face: (001)-2×1; cover of the other sites: H; a guest atom: with one C atom in the nearest like top site that isn't bonded to the site)", "what_changes": "the site", "here": "at the two atoms of one dimer (Si–Cl and Si–H)"}], "method": {"slab": "The slab has 7 atomic layers, and was built at the bulk's r²SCAN+rVV10 lattice constants. Its lowest two layers are held, as is the underside's ending of H. The top's reconstruction and cover were chosen, and weren't tested against others. For this record DFT relaxed all but the 64 held atoms of the slab's 160 (Si₁₁₁CH₄₇Cl), in a periodic cell of 15.37 by 15.37 Å at 90° (2.36 nm²) that is 25 Å high.", "dft": "Plane-wave PAW DFT in our DFT code, with a cutoff of 510 eV (around which the plane waves fade out), the single k-point (0.25, 0.25), Gaussian smearing of 0.02 eV and a dipole correction. Each gas is one molecule in a box, at the same cutoff. Structures were converged on r²SCAN+rVV10's own forces, to 0.03 eV/Å unless a doubt says otherwise, by our optimiser, in which a learned potential only chooses the next point. Each energy is then a single point with a search for lower electronic states, magnetic ones included. The values in HSE06-D3(BJ), rev-vdW-DF2 and RPBE are such single points on r²SCAN+rVV10's structures, and not those methods' own minima or saddles. RPBE has no dispersion term, so can put a state that dispersion binds, as it does a large adsorbed molecule, far too high.", "search": "Paths were searched with the potential PET-MAD (PET-MAD-S 1.6, learned from r²SCAN without spin), with D3(BJ) added. From 3 choices of reacting atoms it relaxed 95 poses with the bonds half made, tried to climb from 3 of them to saddles, and drove the bonds from 10 other starts, and found 7 paths, repeats included. 2 of the lowest paths were then tried in DFT. The record gives one that runs downhill from the gas if there is one, and otherwise the lowest, preferring those without side reactions. Each saddle has a negative curvature in DFT, and was followed down on both sides. A lower path, or another reaction altogether, may exist.", "clusters": "A value “on a cluster” is the slab's in HSE06-D3(BJ), plus the named method's less HSE06-D3(BJ)'s on H13ClSi9, which is cut from each structure around the reacting atoms, with H on its 12 cut bonds. A gas is its own cluster. Those runs are our DFT code's, all-electron and scalar-relativistic, with the functionals in x2c-TZVPPall with added diffuse functions, and with no counterpoise correction. CCSD(T) is on restricted Hartree–Fock orbitals, with a frozen core and frozen natural orbitals, in x2c-TZVPPall, and MP2 adds the step to x2c-QZVPPall with diffuse functions, without extrapolating. Whatever the cluster leaves out, such as most of a molecule's binding by dispersion, stays the hybrid's. As a test of the cut, the change from r²SCAN+rVV10 to HSE06-D3(BJ) in the barrier differs by 0.04 eV between cluster and slab, or 1% of that value.", "zero_point_terms": "They are harmonic, from the vibrations of 8 atoms at and around the reacting bonds, with all the others held. Each is for r²SCAN+rVV10's own states, and needn't suit a method whose value is between others."}, "known_errors": ["This sort of step missed our check against measurements. Against 6 measured barriers to the desorption of H₂ from Si, Ge and diamond, and of HCl and HBr from Ge, with zero-point terms added and the lowest of our mechanisms for each, r²SCAN+rVV10 was off by 0.33 eV on average (15% of their mean size), and too high in 4. On the same structures the error was 0.34 eV (15%) in HSE06-D3(BJ), 0.43 eV (19%) in rev-vdW-DF2, 0.49 eV (21%) in RPBE. Of 8 differences over 0.3 eV between those cases, r²SCAN+rVV10 had the right sign in 8, and was off by 0.63 eV (39%) on average. Most of the references rest on desorption peaks with an assumed prefactor, and are uncertain by about 15%. The largest misses, on diamond, are each for one mechanism. ", "In 94 random steps of this kind, a second search with two to four times the tries found a path more than 0.1 eV lower, or one with no barrier, in 6, where barriers averaged 1.0 eV. Six slower ones hadn't ended, and neither search can find a mechanism that wasn't among its routes.", "On our structures, mostly of non-metals, VASP's single points repeated 133 of r²SCAN+rVV10's barriers to 0.008 eV on average (1% of their mean size), and 159 reaction energies to 0.012 eV (1%). A finer k-mesh moved such values by under 0.01 eV on average (under 1%), and by 0.17 eV at most.", "Energies are electronic ones, extrapolated to no smearing, with no zero-point, thermal or entropy terms and no spin–orbit coupling. They hold for this slab and coverage, and the slab's size wasn't varied for this case."], "doubts": ["Some of these results are doubtful; see the notes after them."], "reacting_bonds": {"site_and_mechanism": "the two groups join and leave", "bonds_to_form": ["Cl160–H159"], "bonds_to_break": ["Si12–H159"], "pairs_that_the_search_drew_together": ["Si11–H159"], "bonds_free_to_break_or_stay": ["Si11–Cl160"]}, "outcome": "One saddle was found on the path. The path's largest rise is from the surface before the step to the products apart.", "values": [{"quantity": "barrier", "definition": "The energy of the saddle less that of the surface before the step.", "eV": {"r²SCAN+rVV10": 2.78, "CCSD(T) on a cluster": 2.78, "HSE06-D3(BJ)": 2.68, "rev-vdW-DF2": 2.53, "RPBE": 2.46, "ωB97M-V on a cluster": 2.84}, "agreement": "The slab's 3 methods with dispersion span 0.25 eV, or 9% of r²SCAN+rVV10's value.", "zero_point_term_to_add_eV": {"r²SCAN+rVV10": -0.06}}, {"quantity": "reverse barrier", "definition": "The energy of the saddle less that of the path's end.", "eV": {"r²SCAN+rVV10": 0.0, "CCSD(T) on a cluster": 0.02, "HSE06-D3(BJ)": 0.0, "rev-vdW-DF2": 0.0, "RPBE": 0.0, "ωB97M-V on a cluster": 0.0}, "agreement": "The slab's 3 methods with dispersion span 0.00 eV.", "zero_point_term_to_add_eV": {"r²SCAN+rVV10": 0.0}}, {"quantity": "largest rise", "definition": "Each method's own largest rise from one state to a later one, between the reactants and the products, among the states that it calculated. In r²SCAN+rVV10 it's from the surface before the step to the products apart.", "eV": {"r²SCAN+rVV10": 3.03, "CCSD(T) on a cluster": 2.93, "HSE06-D3(BJ)": 2.98, "rev-vdW-DF2": 2.79, "RPBE": 2.5, "ωB97M-V on a cluster": 3.1}, "agreement": "The slab's 3 methods with dispersion span 0.24 eV, or 8% of r²SCAN+rVV10's value.", "zero_point_term_to_add_eV": {"r²SCAN+rVV10": -0.08}}, {"quantity": "reaction energy", "definition": "The energy of the products apart less that of the surface before the step. It's negative where the step releases energy. The surface after is the lowest of 3 relaxed forms.", "eV": {"r²SCAN+rVV10": 3.03, "CCSD(T) on a cluster": 2.93, "HSE06-D3(BJ)": 2.98, "rev-vdW-DF2": 2.79, "RPBE": 2.5, "ωB97M-V on a cluster": 3.1}, "agreement": "The slab's 3 methods with dispersion agree on the sign, and span 0.24 eV, or 8% of r²SCAN+rVV10's value. RPBE, without dispersion, has the same sign as r²SCAN+rVV10.", "zero_point_term_to_add_eV": {"r²SCAN+rVV10": -0.08}}, {"quantity": "reaction energy before anything leaves", "definition": "The energy of the path's end less that of the surface before the step.", "eV": {"r²SCAN+rVV10": 2.78, "CCSD(T) on a cluster": 2.76, "HSE06-D3(BJ)": 2.68, "rev-vdW-DF2": 2.53, "RPBE": 2.46, "ωB97M-V on a cluster": 2.85}, "agreement": "The slab's 3 methods with dispersion agree on the sign, and span 0.25 eV, or 9% of r²SCAN+rVV10's value. RPBE, without dispersion, has the same sign as r²SCAN+rVV10.", "zero_point_term_to_add_eV": {"r²SCAN+rVV10": -0.05}}, {"quantity": "desorption energy of what leaves", "definition": "The energy of the products apart less that of the path's end. It includes the surface's relaxation afterwards, and no barrier to it was searched for.", "eV": {"r²SCAN+rVV10": 0.25, "CCSD(T) on a cluster": 0.18, "HSE06-D3(BJ)": 0.3, "rev-vdW-DF2": 0.26, "RPBE": 0.04, "ωB97M-V on a cluster": 0.25}, "agreement": "The slab's 3 methods with dispersion agree on the sign, and span 0.05 eV, or 20% of r²SCAN+rVV10's value. RPBE, without dispersion, has the same sign as r²SCAN+rVV10.", "zero_point_term_to_add_eV": {"r²SCAN+rVV10": -0.02}}], "rate_constants": {"about": "log₁₀ of rates in s⁻¹ over one saddle at one site, by harmonic transition-state theory. Each takes its method's energies, and r²SCAN+rVV10's quantum vibrations of the atoms that the zero-point terms cover, with those under 50 cm⁻¹ raised to that. The spread is that of the methods with dispersion. It isn't the whole error, since tunnelling, other paths, anharmonic motion and the other atoms' entropy are left out. None is given where a barrier is too low for the theory, or from a molecule that the method binds by under 3kT. They haven't been checked against measurements, and aren't rates of growth or etching.", "tables": [{"of": "From the surface before the step over the saddle. The products lie above this saddle, so the whole step can be far slower.", "rates": [{"celsius": 400, "log10_per_second": {"r²SCAN+rVV10": -6.9, "CCSD(T) on a cluster": -6.9, "HSE06-D3(BJ)": -6.1, "rev-vdW-DF2": -5.0, "RPBE": -4.5, "ωB97M-V on a cluster": -7.3}, "spread_in_decades": 2.3}, {"celsius": 600, "log10_per_second": {"r²SCAN+rVV10": -2.1, "CCSD(T) on a cluster": -2.1, "HSE06-D3(BJ)": -1.5, "rev-vdW-DF2": -0.7, "RPBE": -0.3, "ωB97M-V on a cluster": -2.5}, "spread_in_decades": 1.8}, {"celsius": 800, "log10_per_second": {"r²SCAN+rVV10": 0.9, "CCSD(T) on a cluster": 0.9, "HSE06-D3(BJ)": 1.4, "rev-vdW-DF2": 2.1, "RPBE": 2.4, "ωB97M-V on a cluster": 0.6}, "spread_in_decades": 1.5}, {"celsius": 1000, "log10_per_second": {"r²SCAN+rVV10": 2.9, "CCSD(T) on a cluster": 2.9, "HSE06-D3(BJ)": 3.3, "rev-vdW-DF2": 3.9, "RPBE": 4.2, "ωB97M-V on a cluster": 2.7}, "spread_in_decades": 1.2}]}]}, "notes": ["HSE06-D3(BJ)'s values, and those on a cluster that build on them, are less sure, since the program warned of the saddle and the path's end (dispersion reference change)."], "states": {"about": "All of these are r²SCAN+rVV10's, unless a key names another method. An atom's number is its place in the cell, and a bonded neighbour is any atom within about 1.3 times the sum of the covalent radii, which at a saddle can be a mere contact. Energies count from the surface before the step, with any arriving gas far away. An imaginary wavenumber is from DFT's curvature along a direction that the optimiser's model gave, so its size is a lower limit. Stiff vibrations are the harmonic ones above 1300 cm⁻¹, of the atoms around the reacting bonds alone. Bader's charges are left out where their basins were doubtful, and on a slab with covalent bonds between like atoms, where their signs can mislead. Löwdin's are on another scale, and are too positive by the electrons that their orbitals miss, as their mean shows. A slab's gap and edges are those of the whole thin slab at its k-points, surface states and underside included, so they aren't the material's own. Those points omit Γ, so they can overstate even the slab's gap, and serve only to compare states. Where a molecule has no bound empty level, its LUMO is a state of its box. The dipole is the whole cell's, and is positive where its positive end is on top.", "in_order": [{"state": "the surface before the step", "is": "a minimum", "energy_eV": 0.0, "lengths_Å": {"Cl160–H159": 3.72, "Si12–H159": 1.49, "Si11–H159": 3.25, "Si11–Cl160": 2.09}, "stiff_vibrations_per_cm": [2162], "bonded_neighbours_Å": {"Si11": "Cl160 2.09, Si27 2.40, Si23 2.41, Si12 2.41", "Si12": "H159 1.49, Si24 2.35, Si28 2.36, Si11 2.41", "H159": "Si12 1.49", "Cl160": "Si11 2.09"}, "loewdin_charges_e": {"Si11": 0.35, "Si12": 0.14, "H159": -0.04, "Cl160": -0.25, "mean of all atoms": 0.04}, "gap_eV": {"r²SCAN+rVV10": 1.88, "HSE06-D3(BJ)": 2.35}, "band_edges_from_the_vacuum_eV": {"r²SCAN+rVV10": {"highest_filled": -5.43, "lowest_empty": -3.55}, "HSE06-D3(BJ)": {"highest_filled": -5.69, "lowest_empty": -3.34}}, "dipole_e_Å": 0.11}, {"state": "the path's start", "is": "a minimum", "energy_eV": 0.0, "lengths_Å": {"Cl160–H159": 3.71, "Si12–H159": 1.49, "Si11–H159": 3.25, "Si11–Cl160": 2.09}}, {"state": "the saddle", "is": "a saddle", "energy_eV": 2.78, "lengths_Å": {"Cl160–H159": 1.32, "Si12–H159": 2.45, "Si11–H159": 2.76, "Si11–Cl160": 3.29}, "angles_deg": {"Si12–H159–Cl160": 153, "Si11–Cl160–H159": 55}, "imaginary_wavenumber_per_cm": 19, "stiff_vibrations_per_cm": [2347], "bonded_neighbours_Å": {"Si11": "Si12 2.32, Si23 2.37, Si27 2.38", "Si12": "Si11 2.32, Si24 2.37, Si28 2.38", "H159": "Cl160 1.32", "Cl160": "H159 1.32"}, "loewdin_charges_e": {"Si11": 0.24, "Si12": -0.19, "H159": 0.23, "Cl160": -0.2, "mean of all atoms": 0.04}, "gap_eV": {"r²SCAN+rVV10": 1.21, "HSE06-D3(BJ)": 1.62}, "dipole_e_Å": 0.04}, {"state": "the path's end", "is": "a minimum", "energy_eV": 2.78, "lengths_Å": {"Cl160–H159": 1.31, "Si12–H159": 2.47, "Si11–H159": 2.89, "Si11–Cl160": 3.57}, "stiff_vibrations_per_cm": [2419], "bonded_neighbours_Å": {"Si11": "Si12 2.31, Si23 2.37, Si27 2.38", "Si12": "Si11 2.31, Si24 2.37, Si28 2.38", "H159": "Cl160 1.31", "Cl160": "H159 1.31"}, "loewdin_charges_e": {"Si11": 0.22, "Si12": -0.18, "H159": 0.23, "Cl160": -0.22, "mean of all atoms": 0.04}, "gap_eV": {"r²SCAN+rVV10": 1.17, "HSE06-D3(BJ)": 1.57}, "dipole_e_Å": -0.01}, {"state": "the surface after the step", "is": "a minimum", "bonded_neighbours_Å": {"Si11": "Si12 2.28, Si27 2.41, Si23 2.43", "Si12": "Si11 2.28, Si24 2.31, Si28 2.33"}, "loewdin_charges_e": {"Si11": -0.17, "Si12": 0.19, "mean of all atoms": 0.04}, "gap_eV": {"r²SCAN+rVV10": 1.13, "HSE06-D3(BJ)": 1.51}, "band_edges_from_the_vacuum_eV": {"r²SCAN+rVV10": {"highest_filled": -5.02, "lowest_empty": -3.88}, "HSE06-D3(BJ)": {"highest_filled": -5.19, "lowest_empty": -3.68}}, "dipole_e_Å": 0.19}, {"state": "the leaving gas", "is": "a molecule of HCl", "lengths_Å": {"Cl160–H159": 1.28}, "stiff_vibrations_per_cm": [2970], "bonded_neighbours_Å": {"H159": "Cl160 1.28", "Cl160": "H159 1.28"}, "loewdin_charges_e": {"H159": 0.28, "Cl160": -0.19, "mean of all atoms": 0.05}, "homo_lumo_gap_eV": {"r²SCAN+rVV10": 7.77, "HSE06-D3(BJ)": 8.29}}]}, "structures": {"about": "Positions in Å of the reacting groups and the atoms that hold them, with the vacuum along +z. The slab is periodic in its plane, so two bonded atoms may be printed a cell apart. The minima and saddles are r²SCAN+rVV10's.", "the path's start": "Si11 8.40 7.54 14.94; Si12 10.81 7.66 14.98; Si23 7.89 5.52 13.73; Si24 11.37 5.74 13.75; Si27 7.78 9.56 13.78; Si28 11.42 9.60 13.78; H159 11.30 7.63 16.39; Cl160 7.63 7.53 16.88", "the saddle": "Si11 8.71 7.54 14.54; Si12 10.93 7.66 15.18; Si23 7.88 5.47 13.72; Si24 11.36 5.78 13.79; Si27 7.79 9.59 13.78; Si28 11.41 9.56 13.81; H159 9.56 7.08 17.12; Cl160 8.44 6.69 17.70", "the path's end": "Si11 8.71 7.54 14.53; Si12 10.92 7.66 15.16; Si23 7.88 5.46 13.73; Si24 11.36 5.78 13.79; Si27 7.79 9.60 13.77; Si28 11.41 9.56 13.81; H159 9.72 6.80 17.14; Cl160 8.79 6.18 17.83"}, "notes_on_the_results": {"doubts": ["At the saddle none of the step's own bonds is clearly forming or breaking: each is either well beyond a bond's length or little changed by the unstable mode, in which Cl160 moves most. So it's either a very loose saddle or that of another motion on the way, such as a group's turning. Values that rest on it are this path's, and a better path may lie lower."]}, "run_times": ["relaxations with the learned potential PET-MAD and D3(BJ) (160 atoms): 41 s on 8 vCPUs (AMD EPYC).", "search for the step's paths with the learned potential PET-MAD and D3(BJ) (160 atoms): 2,555 s on 16 vCPUs (Intel Xeon).", "r²SCAN+rVV10 relaxation in our DFT code, with the learned potential PET-MAD choosing the steps, 4 runs (158 to 160 atoms): 49 to 114 s each on 16 vCPUs (AMD EPYC).", "r²SCAN+rVV10 single point in our DFT code, with a search for lower electronic states, 8 runs (158 to 160 atoms): 84 to 302 s each on 16 vCPUs (AMD EPYC, Intel Xeon).", "r²SCAN+rVV10 search for saddles and their ends in our DFT code, with the learned potential PET-MAD choosing the steps (160 atoms): 10,877 s on 16 vCPUs (AMD EPYC).", "r²SCAN+rVV10 relaxation of a molecule in our DFT code, with the learned potential PET-MAD choosing the steps (2 atoms): 18 s on 8 vCPUs (AMD EPYC).", "r²SCAN+rVV10 single point of a molecule in our DFT code, with a search for lower electronic states (2 atoms): 23 s on 8 vCPUs (AMD EPYC).", "rev-vdW-DF2 single point of a molecule in our DFT code, with a search for lower electronic states (2 atoms): 16 s on 8 vCPUs (AMD EPYC).", "RPBE single point of a molecule in our DFT code, with a search for lower electronic states (2 atoms): 11 s on 8 vCPUs (AMD EPYC).", "HSE06-D3(BJ) single point of a molecule in our DFT code, with a search for lower electronic states (2 atoms): 17 s on 8 vCPUs (AMD EPYC).", "rev-vdW-DF2 single point in our DFT code, with a search for lower electronic states (160 atoms): 97 s on 16 vCPUs (AMD EPYC).", "RPBE single point in our DFT code, with a search for lower electronic states (160 atoms): 55 s on 16 vCPUs (AMD EPYC).", "HSE06-D3(BJ) single point in our DFT code, with a search for lower electronic states (160 atoms): 23 s on one H200.", "rev-vdW-DF2 single points on 3 structures in our DFT code, with a search for lower electronic states (160 atoms): 273 s on 16 vCPUs (AMD EPYC).", "RPBE single points on 3 structures in our DFT code, with a search for lower electronic states (160 atoms): 238 s on 16 vCPUs (AMD EPYC).", "HSE06-D3(BJ) single points on 3 structures in our DFT code, with a search for lower electronic states (160 atoms): 74 s on one H200.", "r²SCAN+rVV10 force constants by finite differences in our DFT code, 4 runs (158 to 160 atoms): 314 to 730 s each on 16 vCPUs (AMD EPYC).", "r²SCAN+rVV10 force constants by finite differences in our DFT code (2 atoms): 30 s on 8 vCPUs (AMD EPYC).", "single points of a molecule or a capped cluster in HSE06-D3(BJ), ωB97M-V, r²SCAN+rVV10, in a triple-zeta basis, in our DFT code, 5 runs (2 to 23 atoms): 6 to 91 s each on 8 vCPUs (AMD EPYC, Intel Xeon).", "CCSD(T) of a molecule or a capped cluster in a triple-zeta basis, with MP2 in a quadruple-zeta one, in our DFT code, 4 runs (21 to 23 atoms): 61 to 106 s each on 32 vCPUs (AMD EPYC).", "CCSD(T) of a molecule or a capped cluster in a triple-zeta basis, with MP2 in a quadruple-zeta one, in our DFT code (2 atoms): 5 s on 8 vCPUs (AMD EPYC)."]}